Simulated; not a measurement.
{"formula": "Sn5O6", "space_group": "P2_1/c", "property": "dielectric response", "method": {"name": "r²SCAN perturbation theory for the field, and r²SCAN+rVV10 finite displacements for the vibrations, at 0 K", "program": "dft", "known_error": "In our tests against measurements, in r²SCAN, electronic permittivities of main-group and closed-shell compounds were typically 4% too high (65 crystals), and static ones under 20 were 4% off (85, mostly measured at room temperature)."}, "notes": ["The indices and the reflectance, at normal incidence, hold well below the gap and above the vibrations, and the polarisability is by Clausius and Mossotti's relation. A single permittivity is a mean over directions, and the single index and the reflectance follow from the mean electronic permittivity. The principal indices are listed lowest first, and the birefringence is their spread.", "Tensors have x along a and y in the plane of a and b, and a Born tensor is that of the atom at its site's listed position, with a row for each direction of the field. An element's sites are numbered in the structure's order.", "The listed frequencies are harmonic, at Γ and transverse, with each degenerate set given once. Stability away from Γ wasn't calculated.", "The values leave out spin–orbit coupling.", "The remaining notes are on the crystal's structure and ground state.", "The gap in r²SCAN+rVV10 is typically 20 to 30% too narrow, by our tests."], "structure": {"cell": {"a": 13.536, "b": 4.845, "c": 5.771, "beta": 91.93}, "sites": [["Sn", "2a", 0, 0, 0], ["Sn", "4e", 0.1954, 0.0015, 0.345], ["Sn", "4e", 0.4009, -0.0014, 0.8217], ["O", "4e", 0.0578, 0.1981, 0.2908], ["O", "4e", 0.1386, 0.6808, 0.5363], ["O", "4e", 0.4573, 0.1853, 0.1266]], "relaxed_in": "r²SCAN+rVV10", "starting_structure": "a calculated one from the Materials Project"}, "values": {"static_permittivity": 11.5, "electronic_permittivity": 6.03, "ionic_permittivity": 5.51, "refractive_index": 2.46, "principal_refractive_indices": [2.36, 2.493, 2.509], "birefringence": 0.149, "reflectance_below_the_gap": 0.177, "electronic_polarisability_Å3_per_formula_unit": 28.3, "static_permittivity_tensor": [[11.1, 0, 0.2], [0, 12.3, 0], [0.2, 0, 11.2]], "electronic_permittivity_tensor": [[5.72, 0, 0.27], [0, 6.3, 0], [0.27, 0, 6.07]], "born_charges_e": [{"site": "Sn1", "mean": 4.58, "tensor": [[5.26, 0.63, 0.31], [0.12, 4.24, -1.01], [0.11, -0.48, 4.23]]}, {"site": "Sn2", "mean": 2.77, "tensor": [[3.06, -0.09, 0.3], [-0.01, 2.63, -0.16], [0.36, -0.39, 2.63]]}, {"site": "Sn3", "mean": 2.7, "tensor": [[2.82, 0.03, 0.25], [-0.05, 2.69, -0.36], [0.21, -0.36, 2.59]]}, {"site": "O1", "mean": -2.44, "tensor": [[-3.07, 0.6, -0.31], [0.88, -2.17, -0.54], [-0.25, -0.49, -2.08]]}, {"site": "O2", "mean": -2.62, "tensor": [[-2.62, -0.58, -0.14], [-0.64, -2.59, 0.91], [-0.15, 1.36, -2.66]]}, {"site": "O3", "mean": -2.7, "tensor": [[-2.82, 0.64, -0.26], [1.25, -2.67, -0.98], [-0.23, -1.43, -2.6]]}], "infrared_active_frequencies_cm-1": [33, 41, 43, 82, 89, 102, 119, 133, 150, 162, 181, 189, 198, 211, 223, 233, 234, 250, 266, 278, 289, 439, 445, 482, 490, 500, 510, 537, 562, 575, 622, 656, 677], "permittivity_that_each_adds": [0.0, 0.0, 0.0, 0.18, 0.03, 0.04, 0.07, 0.02, 0.0, 0.05, 0.14, 0.2, 0.12, 0.21, 0.07, 0.22, 0.14, 0.29, 0.11, 0.14, 0.17, 0.34, 1.51, 0.0, 0.01, 0.32, 0.16, 0.51, 0.0, 0.38, 0.03, 0.0, 0.0], "other_optical_frequencies_cm-1": [65, 73, 83, 87, 105, 108, 119, 132, 137, 143, 170, 173, 210, 223, 233, 238, 266, 331, 424, 429, 438, 448, 471, 484, 583, 591, 594, 626, 661, 718], "highest_polar_longitudinal_frequency_cm-1": 678}, "ground_state": {"method": "r²SCAN+rVV10", "program": "dft", "energy_above_hull_meV_per_atom": 38, "magnetic_order": "none"}, "notes_on_the_results": {"notes": ["Light that passes straight through the layers has indices of 2.457 and 2.509, which differ by 0.052.", "For a field straight across the layers the static permittivity is 11.1. Of the 5.51 that the ions add to the mean permittivity, 1.51 comes from the vibration at 445 cm⁻¹ (kinetic energy 85% O and 15% Sn) and 0.51 from that at 537 cm⁻¹ (93% O). The lowest vibration that adds 0.1 or more is at 82 cm⁻¹ (80% Sn and 20% O), and adds 0.18. The polar vibrations' mean frequency, weighted by what each adds and taken over inverse squares, is 243 cm⁻¹.", "The lowest optical vibration's kinetic energy is 87% Sn and 13% O, and the highest one's 99% O.", "The structure's symmetry forbids piezoelectricity."]}, "run_times": {"this_property": ["r²SCAN+rVV10 finite-difference Γ-point phonons with their ground state (22 atoms, 40 k-points): 3.4 min on 16 vCPUs (AMD EPYC).", "r²SCAN DFPT permittivity and Born charges with their ground state (22 atoms, 40 k-points, further k-points of its own for the field's response): 54 s on 16 vCPUs (AMD EPYC).", "Together these used 68 vCPU-minutes."]}}